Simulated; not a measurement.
{"formula": "CuZnSe2", "space_group": "P3m1", "property": "relaxed structure and formation energy", "method": {"name": "r²SCAN", "program": "dft", "known_error": "On compounds other than oxides and halides in our tests, it missed measured formation enthalpies by 0.06 eV per atom and volumes by 1.6% on average. Its competing phases and elements may have used any of our builds. Put on one zero, their energies agreed within 0.13 meV per atom in nine of ten, but about one magnetic run in fifty ended in another state."}, "notes": ["A learned potential took the relaxation's first steps, and DFT finished it. No distortion of lower symmetry was looked for, except any that an order of spins or orbitals brings, so the crystal may be unstable against one.", "The hull is built from a list of measured and predicted phases of these elements, in the same method. Most of those were relaxed by a learned potential and then loosely by DFT, which in a few left the potential's cell as it was.", "In our tests the cohesive energies of 22 transition metals missed by 0.4 eV per atom on average, and a compound carries its elements' errors in proportion.", "The states at the Fermi level are averaged over about 0.1 eV.", "A label such as Se1 counts that element's sites, in the structure's order.", "The formation energy is relative to fcc Cu, hcp Zn and trigonal Se."], "caution": "Some of these results are doubtful; see the notes after them.", "values": {"formation_energy_eV_per_atom": -0.477, "energy_above_hull_meV_per_atom": 50, "cohesive_energy_eV_per_atom": 3.08, "band_gap_eV": 0.0, "states_at_fermi_level_per_eV_per_atom": 0.46, "unenhanced_sommerfeld_coefficient_mJ_per_K2_per_mol_of_atoms": 1.09, "density_g_per_cm3": 5.56, "volume_Å3_per_atom": 21.43, "magnetic_order": "none", "dimensions_of_bonding": 3, "is_polar": true, "nearest_neighbours_Å": {"Cu–Se": 2.38, "Zn–Se": 2.42}, "neighbours": {"Cu": "4 Se (3 at 2.38 and 1 at 2.40 Å) [CuSe₄ tetrahedron]", "Zn": "4 Se (3 at 2.42 and 1 at 2.44 Å) [ZnSe₄ tetrahedron]", "Se1": "1 Cu at 2.40 Å and 3 Zn at 2.42 Å", "Se2": "3 Cu at 2.38 Å and 1 Zn at 2.44 Å"}, "shortest_distances_of_other_pairs_Å": {"Cu–Cu": 3.89, "Zn–Zn": 3.89, "Cu–Zn": 3.94}, "lowest_mixture_of_other_formulas": [{"formula": "CuSe", "space_group": "P-3m1", "share_of_atoms": 0.5, "formation_energy_eV_per_atom": -0.203, "structure_is_from": "our own calculations"}, {"formula": "ZnSe", "space_group": "F-43m", "share_of_atoms": 0.5, "formation_energy_eV_per_atom": -0.851, "structure_is_from": "the Materials Project"}], "energy_above_that_mixture_meV_per_atom": 50}, "structure": {"cell": {"a": 3.887, "c": 6.551}, "sites": [["Cu", "1a", 0, 0, 0], ["Zn", "1b", "1/3", "2/3", 0.494], ["Se", "1a", 0, 0, 0.6332], ["Se", "1b", "1/3", "2/3", 0.1212]], "relaxed_in": "r²SCAN", "before_relaxation": {"source": "a calculated one from the Alexandria database", "space_group": "P3m1", "cell": {"a": 3.937, "c": 6.621}, "sites": [["Cu", "1a", 0, 0, 0], ["Zn", "1b", "1/3", "2/3", 0.4935], ["Se", "1a", 0, 0, 0.6332], ["Se", "1b", "1/3", "2/3", 0.1197]]}}, "notes_on_the_results": {"notes": ["Through its 4 Se, Cu shares corners with 6 Cu (Cu–Se–Cu 109°) and 6 Zn. Through its 4 Se, Zn shares corners with 6 Cu and 6 Zn (Zn–Se–Zn 107°).", "Another structure of this formula, one from Alexandria in space group R3m, lies 10 meV per atom below the crystal. That structure has a formation energy of −0.487 eV per atom and 21.4 Å³ per atom, and is listed with 4 atoms in its primitive cell. On its own mesh of k-points, that structure's gap is zero in r²SCAN.", "No lower state came from starting with parallel or opposed spins."]}, "run_times": {"relaxation_and_ground_state": ["The learned potential PET-MAD, first guess at the structure, which DFT may not use (4 atoms): 11 s on 4 vCPUs (AMD EPYC).", "r²SCAN single point, 7 runs: from 5 s (4 atoms, 144 k-points, spin-polarised) to 12 s (8 atoms, 225 k-points, spin-polarised, light settings) on 4 vCPUs, summing to 56 s.", "r²SCAN single point, 2 runs (8 atoms, 288 k-points, spin-polarised, light settings): 12 to 13 s each on 16 vCPUs (AMD EPYC).", "r²SCAN relaxation (4 atoms, 450 k-points, 5 steps): 9 s on 4 vCPUs (AMD EPYC).", "r²SCAN relaxation (4 atoms, 2,890 k-points, 5 steps): 15 s on 16 vCPUs (AMD EPYC).", "r²SCAN single point with band energies (4 atoms, 600 k-points, bands at 320 k-points): 13 s on 4 vCPUs (AMD EPYC).", "Together these used 17 vCPU-minutes."]}}